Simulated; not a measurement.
{"formula": "Sc2Mg3", "space_group": "R-3m", "property": "optical response and colour of a metal", "method": {"name": "r²SCAN", "program": "dft", "known_error": "In our tests on 21 metals, its reflectance near 633 nm missed the measured one by 4 percentage points in the median, but by 19 to 28 in copper, TiN and AuAl₂, and in an earlier test by 38 in VN."}, "notes": ["The spectrum is that of independent particles, without local fields or spin–orbit coupling. The free electrons' damping isn't calculated, but taken as 0.1 eV. The transitions between bands are smeared by 0.1 eV, and their lifetimes, which would smooth peaks and dips, are left out.", "A reflectance is a flat surface's at normal incidence, and the colour is that of its mirror reflection in daylight. They and ε are means over polarisations. The film is free-standing and has that mean ε, and the sunlight is AM1.5G. The sphere is far smaller than the wavelength, and a value for a range is a mean over photon energy.", "These are the figures of the magnetic order that is given, and can change much with that order. The plasma energy and colour can be far off if the moments are false.", "The lowest plasmon is taken as the first energy at which ε₁ rises through zero with an ε₂ under 2, or under 5 if that zero is sharp. The strongest peak of energy loss can lie far higher. Over 8 eV ε₁ often grazes zero, so the plasmon can be many eV wide, and another zero could have counted. Its energy hasn't been tested against measurement."], "caution": "The crystal's structure or ground state is in some doubt; see the notes after the results.", "values": {"unscreened_plasma_energy_of_free_electrons_eV": 3.43, "polarisation_of_plasmon_and_onset": "none, as they are those of the mean ε", "lowest_plasmon_eV": 11.71, "interband_onset_eV": null, "reflectance_percent": {"450 nm": 65, "550 nm": 69, "633 nm": 71, "650 nm": 71}, "permittivity_at_633_nm": {"ε1": -15, "ε2": 17}, "interband_ε2": {"0.5 eV": 65, "0.75 eV": 61, "1 eV": 56, "1.25 eV": 50, "1.5 eV": 35, "2 eV": 16, "3 eV": 7.4, "5 eV": 4.0}, "plasmonic_quality_−ε1/ε2_at_633_nm": 0.86, "colour_CIELAB": {"L*": 87, "a*": 0, "b*": 4, "C*": 4}, "sunlight_absorbed_by_an_opaque_piece_percent": 30, "daylight_through_a_10_nm_film_percent": 28, "width_of_hyperbolic_range_eV": 0.0, "absorption_of_a_small_sphere_in_water_um2_per_um3": {"400 to 700 nm": 20, "700 to 1350 nm": 3.2}, "mean_interband_ε2_from_800_to_2500_nm": 54}, "structure": {"cell": {"a": 3.239, "c": 39.29}, "sites": [["Sc", "6c", 0, 0, 0.3998], ["Mg", "3a", 0, 0, 0], ["Mg", "6c", 0, 0, 0.1998]], "relaxed_in": "r²SCAN", "starting_structure": "a calculated one from the Alexandria database"}, "ground_state": {"method": "r²SCAN", "program": "dft", "energy_above_hull_meV_per_atom": 67, "magnetic_order": "ferromagnetic", "kind_of_order_is_decided_in_this_method": false}, "notes_on_the_results": {"notes": ["The free electrons' plasma energy is 3.43 eV (3.4 across c and 3.5 along c). The mean ε₁ first rises through zero at 0.55 eV, but with an ε₂ of 70 that is too damped to count as a plasmon. The lowest zero that is sharp, or has little loss, is the plasmon at 11.71 eV.", "The mean ε₂ of the transitions between bands is already over 1 at 0.3 eV, the lowest energy that is looked at, so no onset is given. A clear window, in which it stays under 1 just above the plasmon, is looked for only where the plasmon lies under 5 eV.", "At 633 nm, depending on the polarisation, it reflects 73% across c and 67% along c, a contrast of 6 points.", "The absorption of a small sphere of it in water has no strong, clear peak between 0.5 and 5 eV, but rises to 121 μm² per μm³ by 5 eV. The sphere's plasmon needs ε₁ near −3.5 and a small ε₂.", "From 0.68 eV to 1.03 eV, ε₁ is negative for one polarisation and positive for another. But to count as hyperbolic it has to be larger in size than ε₂ in both, and no such range is 0.05 eV wide. Within that stretch it comes nearest at 0.84 eV, where ε is 11 + 61i across c and −15 + 60i along c.", "The remaining notes are on the crystal's structure and ground state.", "Another structure of this formula, one built by analogy with a form of YSc₄Mg₅, in space group P4/mmm, lies 65 meV per atom below the crystal.", "The magnetic order is undecided, since the lowest states are too close to rank with confidence. DFT often gives a metal weak moments that the real one lacks, so this one's may not be real."]}, "run_times": {"this_property": ["r²SCAN single point with independent-particle optics (5 atoms, 1,024 k-points, 72 bands, k·p interpolation between the k-points, spin-polarised): 2.3 min on 4 vCPUs (Intel Xeon)."]}}